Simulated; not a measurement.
{"formula": "Ba6Pd2PtAg", "space_group": "R3", "property": "plasma frequency and Fermi velocity", "method": {"name": "r²SCAN", "program": "The DFT code and BoltzTraP2 26.3.1", "known_error": "In our tests on 28 metals, its plasma frequencies missed the measured ones by 13% in the median and were mostly too high, most of all in the magnets Fe and FeSn, at 1.7 and 2.6 times the measured."}, "notes": ["BoltzTraP2 interpolated the bands from 270 irreducible k-points. The sums over the Fermi surface are at 300 K, without spin–orbit coupling. The plasma frequency is Drude's, unscreened. All electrons are taken to have one mean free path λ, which isn't calculated. Correlations that make electrons heavier are left out."], "values": {"plasma_frequency_eV": 2.02, "rms_fermi_velocity_1e5_m_per_s": 3.08, "resistivity_times_mean_free_path_1e-16_ohm_m2": 41.7, "lowest_plasma_frequency_eV": 1.89, "highest_plasma_frequency_eV": 2.25, "resistivity_times_mean_free_path_along_best_axis_1e-16_ohm_m2": 36.2, "resistivity_times_mean_free_path_along_worst_axis_1e-16_ohm_m2": 45.1}, "structure": {"cell": {"a": 7.965, "c": 22.63}, "sites": [["Ba", "9b", -0.0003, 0.3326, 0], ["Ba", "9b", 0.0339, 0.6871, 0.8275], ["Pd", "3a", 0, 0, 0.2529], ["Pd", "3a", 0, 0, 0.7459], ["Pt", "3a", 0, 0, 0.0755], ["Ag", "3a", 0, 0, 0.5739]], "relaxed_in": "r²SCAN", "starting_structure": "a calculated one from the Alexandria database"}, "ground_state": {"method": "r²SCAN", "program": "dft", "energy_above_hull_meV_per_atom": 53, "magnetic_order": "none"}, "notes_on_the_results": {"notes": ["The plasma frequency is 1.89 eV in the ab plane and 2.25 along c, with a root mean square of 2.02. On their own k-mesh, these sums have 0.68 states per eV and atom at the Fermi level.", "The resistivity times λ is 45.1 × 10⁻¹⁶ Ω m² in the ab plane and 36.2 along c, with a harmonic mean of 41.7."]}, "run_times": {"this_property": ["r²SCAN single point with band energies, 5 runs (10 atoms, 5×5×5 k-mesh): from 14 s (bands at 36 k-points) to 44 s (bands at 320 k-points) on 16 vCPUs (AMD EPYC), summing to 2.6 min.", "BoltzTraP2, band interpolation and Boltzmann transport, 3 runs (10 atoms, 6 bands): from 2 s (36 irreducible k-points) to 3 s (270 irreducible k-points) on 4 vCPUs (AMD EPYC), summing to 8 s.", "Together these used 42 vCPU-minutes."]}}